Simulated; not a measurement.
{"fragment": "cyclo[C(CCH2)CHCHCHCH]", "formula": "C7H6", "face": "CoSi₂(110)", "about": "Part of a network of reactions for the thermal atomic layer deposition of CoSi2 on itself. The slab was cut from the crystal at rev-vdW-DF2's lattice (a = 5.349 Å), and is 7.6 Å thick, with its lowest 60% of atoms held and Co and Si outermost. In rev-vdW-DF2 its surface energy is 16% above that of the lowest face that was tried, (111), at chemical potentials midway between those of the film's equilibria with its two neighbouring solids. In rev-vdW-DF2's tests of this slab with Cl, CO and an adatom, a finer k-mesh than the energies' moved an energy of adsorption by up to 0.03 eV (1.8%), a wider cell (where the site was the same) by 0.02 eV (1.3%), and more held layers by 0.03 eV (1.8%), where the percentages are of those energies' mean size.", "method": "Plane-wave PAW DFT. rev-vdW-DF2 made the structures and vibrations, from starts that learned potentials proposed, and r²SCAN+rVV10, optB88-vdW and RPBE are single points on those structures. optB88-vdW is close kin to rev-vdW-DF2, so their agreement shows little, and RPBE has no dispersion, so it binds large fragments too weakly. A star marks what is adsorbed. Each fragment is alone in its cell on a clean face, where a film that grows is crowded and rough. Energies are electronic, with no zero-point energy unless they say so. The slab is Co30Si60, with its lowest 54 atoms held, in a cell of 1.21 nm² by 25 Å, with a dipole correction. Its k-mesh is 2×2 shifted for structures and 3×3 shifted for energies, which are extrapolated from a Gaussian smearing of 0.2 eV. Each energy had a search for lower electronic states. rev-vdW-DF2's also tested for a magnet, and the other methods have spin only where it found one. Free molecules and solids were relaxed in rev-vdW-DF2 too, in cells and meshes of their own, and each method has one cutoff for them and the slab. Atoms count as bonded within 1.22 times the sum of their covalent radii plus 0.1 Å, and hollows of different stacking aren't told apart. Wavenumbers are with the slab held still, so by the reduced mass the stretch of a bond to one of its atoms is too low, by up to about half where that atom is much the lighter.", "search": "The learned potential PET-MAD relaxed 112 starts, which were made by docking it at random sites. It then tried 96 changes to the lowest. Another learned potential relaxed 144 more starts. DFT relaxed 5 of the proposed structures.", "known_errors": ["Against 9 binding energies of H, O and small molecules on Ru, Rh and Ir, derived from measurements, the mean absolute error was 0.33 eV (29% of the mean size) in rev-vdW-DF2, 0.49 (43%) in r²SCAN+rVV10, 0.33 (29%) in optB88-vdW and 0.29 (25%) in RPBE. In rev-vdW-DF2, all of them were too strong. RPBE's error is mostly that of NH₃ and two alkanes, which it binds too weakly or not at all. In rev-vdW-DF2, 7 differences between them of over 0.2 eV (0.61 on average) were 25% off, and 100% had the right sign. So rev-vdW-DF2 missed our pass mark (0.2 eV and 25%, with differences under 50% off and 85% right in sign). Trends between faces are barely tested. No measured case had a halogen, a precursor or a large ligand, or was on Mo or a compound.", "A random 75 early fragments were searched again, about three times as hard and from another seed. In rev-vdW-DF2 that found a state over 0.1 eV lower (3% of a mean formation energy) in 6 of them, by at most 0.8 eV. The larger ones among them had had about 50 to 65 starts on PET-MAD, where later ones have 112."], "first_starts_that_became_something_else_on_PET-MAD": {"cyclo[C(CCH2)CHCCHCH]* + H*": 3, "cyclo[C(CCH2)CCHCHCH]* + H*": 1, "cyclo[C(CCH)CH2CHCHCH]*": 1, "[C]1[CH2][C]12[CH][CH][CH][CH]2*": 1, "others": 2}, "adsorption_energy_eV": {"reaction": "cyclo[C(CCH2)CHCHCHCH](g) → cyclo[C(CCH2)CHCHCHCH]*", "rev-vdW-DF2": -2.97, "r²SCAN+rVV10": -3.4, "optB88-vdW": -2.82, "RPBE": -1.23, "range": "2.17 eV, 83% of their mean size (0.58 eV without RPBE)", "signs": "agree"}, "formation_energy_eV": {"reaction": "7 CH4(g) → cyclo[C(CCH2)CHCHCHCH]* + 11 H2(g)", "rev-vdW-DF2": 7.21, "r²SCAN+rVV10": 8.01, "optB88-vdW": 7.27, "RPBE": 9.61, "range": "2.40 eV, 30% of their mean size (0.80 eV without RPBE)", "signs": "agree"}, "desorption": {"about": "Whole, by detailed balance with an ideal gas, assuming that every collision sticks with no barrier, on 15 sites a nm². It may react sooner. The adsorbate's atoms vibrate harmonically on a rigid slab, with imaginary modes and those under 50 cm⁻¹ raised to that, which understates the entropy of what is loosely bound.", "°C": [200, 300, 400], "rev-vdW-DF2_zero_point_change_on_adsorbing_eV": 0.03, "free_energy_of_adsorption_at_10_Pa_eV": {"rev-vdW-DF2": [-1.42, -1.09, -0.77], "r²SCAN+rVV10": [-1.85, -1.52, -1.2], "optB88-vdW": [-1.26, -0.94, -0.62], "RPBE": [0.32, 0.65, 0.97]}, "log10_rate_constant_per_s": {"rev-vdW-DF2": [-11.1, -5.7, -1.9], "r²SCAN+rVV10": [-15.7, -9.5, -5.1], "optB88-vdW": [-9.5, -4.4, -0.8], "RPBE": [7.4, 9.6, 11.1], "range": [23.1, 19.1, 16.2], "range_without_RPBE": [6.2, 5.1, 4.3]}}, "in_rev-vdW-DF2": {"bonded": "C to 1 Co (×3); C to 1 Co and 1 Si; C to 1 Si (×2)", "bonds_to_the_slab_Å": {"C1–Co(s)": [2.06], "C4–Si(s)": [1.88], "C4–Co(s)": [2.11], "C6–Co(s)": [2.33], "C8–Co(s)": [2.1], "C10–Si(s)": [1.93], "C12–Si(s)": [2.01]}, "own_bonds_Å": {"C1–C4": 1.43, "C4–C5": 1.44, "C5–C6": 1.43, "C6–C8": 1.44, "C8–C10": 1.51, "C5–C12": 1.48, "C10–C12": 1.52}, "bader_charge_e": -1.96, "bader_charges_e": {"C1": -0.14, "C4": -0.75, "C5": -0.01, "C6": -0.14, "C8": -0.14, "C10": -0.55, "C12": -0.51}, "work_function_eV": {"clean": 5.09, "with_it": 4.36}, "d_band_centre_of_the_bonded_atoms_when_clean_eV": -1.17, "largest_move_of_a_slab_atom_Å": 0.42, "wavenumbers_cm-1": "167 169 214 231 280 343 357 396 467 515 587 644 684 718 724 780 833 839 878 886 910 952 961 1012 1023 1126 1146 1190 1236 1272 1301 1379 1432 2947 3000 3036 3057 3068 3085", "poses_and_their_eV_above_it_on_the_structures_mesh": [["C to 1 Co (×3); C to 1 Co and 1 Si; C to 1 Si (×2)", 0.0], ["C to 1 Co (×2); C to 1 Co and 1 Si; C to 1 Si", 0.01], ["C to 1 Co (×2); C to 1 Co and 1 Si (×2); C to 1 Si", 0.06], ["C to 1 Si (×3); C to 2 Si; C to 1 Co and 1 Si; C to 1 Co", 0.13]], "structure_Å": "C1 0.00 0.00 2.06; H2 -0.24 0.82 2.74; H3 0.92 -0.53 2.33; C4 -1.08 -0.74 1.47; C5 -2.43 -0.32 1.69; C6 -3.57 -1.16 1.84; H7 -3.48 -2.17 2.25; C8 -4.76 -0.36 1.97; H9 -5.60 -0.64 2.60; C10 -4.36 1.08 1.76; H11 -4.84 1.83 2.39; C12 -2.83 1.11 1.72; H13 -2.37 1.70 2.53; Co(s) -0.07 0.45 0.04; Si(s) -0.68 -1.91 0.04; Co(s) -5.11 -1.27 0.10; Si(s) -4.90 1.10 -0.09; Si(s) -2.04 1.84 0.02"}, "run_times": ["a search for a fragment's poses with the learned potential PET-MAD (103 atoms): 1,837 s on 16 vCPUs (Intel Xeon).", "relaxations with a learned potential, and not DFT (103 atoms): 28 s on one shared H100.", "rev-vdW-DF2 relaxation of a slab, 6 runs (90 to 103 atoms): 25 to 240 s each on 16 vCPUs (AMD EPYC, Intel Xeon).", "rev-vdW-DF2 single point on a slab, with a search for lower electronic states, 4 runs (90 to 103 atoms): 59 to 470 s each on 16 vCPUs (AMD EPYC, Intel Xeon).", "r²SCAN+rVV10 single point on a slab, with a search for lower electronic states, 2 runs (90 to 103 atoms): 132 to 153 s each on 16 vCPUs (AMD EPYC).", "optB88-vdW single point on a slab, with a search for lower electronic states, 2 runs (90 to 103 atoms): 94 to 154 s each on 16 vCPUs (AMD EPYC, Intel Xeon).", "RPBE single point on a slab, with a search for lower electronic states, 2 runs (90 to 103 atoms): 38 to 40 s each on 16 vCPUs (AMD EPYC).", "rev-vdW-DF2 force constants of an adsorbate by finite differences in the DFT code, 3 runs (103 atoms): 353 to 1,172 s each on 16 vCPUs (AMD EPYC, Intel Xeon)."]}